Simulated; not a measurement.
{"formula": "C12H12GdNaO12", "space_group": "C222_1", "property": "Bader charges", "method": {"name": "r²SCAN+rVV10, with Bader's analysis of the density", "program": "our DFT code", "known_error": "In our tests on over 100 crystals, our DFT code's and VASP's mean charges of an element differed by 0.01 e in the median, and by about 0.3 e at most, in perchlorates, where our DFT code's match a calculation with all the electrons."}, "notes": ["Sites are numbered by element in the order of the structure's list, and are given only where an element's atoms differ by 0.05 e or more.", "A Bader charge is not an oxidation state: in a salt it's usually smaller, and in an alloy it also counts how the atoms share the space.", "Our own script averages the atoms' charges, and gives any maximum of the density on a bond between two like atoms of a non-metal or metalloid to those atoms.", "The remaining notes are on the crystal's structure and ground state.", "The gap in r²SCAN+rVV10 is typically 20 to 30% too narrow, by our tests.", "r²SCAN+rVV10 can choose the wrong magnetic order, or give one to a crystal that really has none."], "caution": "The crystal's structure or ground state is in some doubt; see the notes after the results.", "structure": {"cell": {"a": 6.807, "b": 30.394, "c": 7.455}, "sites": [["Na", "4b", 0, 0.1405, 0.25], ["Gd", "4b", 0, 0.6949, 0.25], ["H", "8c", 0.1192, 0.104, 0.5963], ["H", "8c", 0.1121, 0.3488, 0.3784], ["H", "8c", 0.1083, 0.0992, 0.9116], ["H", "8c", 0.2225, 0.2899, 0.2281], ["H", "8c", 0.1858, 0.0502, 0.2387], ["H", "8c", 0.1858, 0.0316, 0.7648], ["C", "4b", 0, 0.4144, 0.25], ["C", "4b", 0, 0.4634, 0.25], ["C", "4b", 0, 0.5548, 0.25], ["C", "4b", 0, 0.6036, 0.25], ["C", "8c", 0.0915, 0.2857, 0.3114], ["C", "8c", 0.106, 0.2425, 0.4129], ["C", "8c", 0.1773, 0.4865, 0.2581], ["C", "8c", 0.1778, 0.468, 0.7434], ["O", "8c", 0.0093, 0.1009, 0.5149], ["O", "8c", 0.0403, 0.2416, 0.5693], ["O", "8c", 0.0789, 0.3202, 0.4394], ["O", "8c", 0.1596, 0.3942, 0.2816], ["O", "8c", 0.1616, 0.3755, 0.7506], ["O", "8c", 0.1795, 0.2098, 0.3331]], "relaxed_in": "r²SCAN+rVV10", "starting_structure": "a measured one from the Crystallography Open Database"}, "values": {"mean_charges_e": {"Na": 0.91, "Gd": 2.27, "H": 0.36, "C": 0.64, "O": -1.27}, "charges_of_unlike_sites_e": {"H1": 0.6, "H2": 0.65, "H3": 0.62, "H4": 0.12, "H5": 0.1, "H6": 0.07, "C1": 1.68, "C2": -0.02, "C3": -0.03, "C4": 1.66, "C5": 0.49, "C6": 1.75, "C7": -0.01, "C8": -0.01, "O1": -1.24, "O2": -1.27, "O3": -1.23, "O4": -1.28, "O5": -1.28, "O6": -1.31}, "mean_basin_volumes_Å3": {"Na": 8.7, "Gd": 13.8, "H": 4.0, "C": 8.4, "O": 16.7}}, "ground_state": {"method": "r²SCAN+rVV10", "program": "our DFT code", "energy_above_hull_meV_per_atom": 136, "magnetic_order": "ferromagnetic", "kind_of_order_is_decided_in_this_method": false}, "notes_on_the_results": {"notes": ["The basins leave out 4% of the cell, where the density is under 0.001 electrons per bohr³.", "The remaining notes are on the crystal's structure and ground state.", "The magnetic order is undecided, since the lowest states are too close to rank with confidence."]}, "run_times": {"this_property": ["Our DFT code, r²SCAN+rVV10 single point with Bader charges (76 atoms, 48 k-points, spin-polarised): 5.0 min on 16 vCPUs (AMD EPYC)."]}}